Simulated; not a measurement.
{"film": "amorphous In–Ga oxide (In:Ga = 1:2)", "defect": "one added H", "method": "Plane-wave PAW DFT in VASP 6.6.1, with the potentials In_d, Ga_d_GW, Zn, O and H, at 450 eV, in a periodic amorphous cell of about 72 metal atoms, made self-consistent at the one k-point (¼, ¼, ¼). Each run begins with a rough one in PBEsol, which in a charged cell gives a BRMIX warning, as it starts from neutral atoms. Every run is a single point at a structure that r²SCAN relaxed in our DFT code, in a cell that a learned potential had quenched. A defect's structure is a minimum from a search about one site. It needn't be the lowest there, nor its charge the stable one. The cell has one defect for about 100 O, and a uniform background cancels any charge. Its O are matched to the perfect film's by the least movement, which also names any vacant site, and a distance from the defect is from the nearest of that site and its H. r²SCAN and LAK are meta-GGAs, and HSE06 is a screened hybrid. A quadrupole coupling, as NMR sees it, is C_Q = eQV_zz/h, where V_zz is the largest principal value in size of the electric field gradient at the nucleus, with the atoms at rest and no spin. η is that tensor's asymmetry, from 0 to 1, and near 1 the sign of C_Q means little. Q is 2.85783 for ²H, −25.58 for ¹⁷O, 772 for ¹¹⁵In, 107 for ⁷¹Ga and 122 for ⁶⁷Zn, in mb (Pyykkö, Mol. Phys. 116, 1328, 2018), the last good to 8%. The cores are frozen, so their polarisation is left out. The atoms described are any H, any hydroxyl's O, the nearest metal to any H on metal and, where electrons are trapped, the nearby metal or pair of metals whose spheres gain most s electrons in r²SCAN. Beside an H, those must also match the metals that hold the electrons in our DFT code. If that leaves no O or no metal, the most changed one is added, which is that within 4 Å whose 1s level the defect moves most, up or down. In, Ga and Zn count as bonded to O within 2.65, 2.35 and 2.5 Å, and to H within 2.45, 2.2 and 2.25, and H to O within 1.3.", "film's_making": "The film is modelled by 8 cubic, periodic and stoichiometric cells of 180 atoms, with no surface and no hydrogen of their own. A learned potential cooled each from a melt, at 10 K/ps from 1,900 to 700 K, at no pressure. r²SCAN relaxed the cells to zero pressure, though a cube keeps a shear stress of about 1 GPa, and aged them: it put a vacancy (neutral, and +2) or a proton at each O, or a hydride beside each metal atom, relaxed, undid that and relaxed again, and kept any form that was over 0.04 eV lower with no O–O or metal–metal bond. A wider search can still find lower ones. A sputtered or ALD film isn't made so, and its structure may differ.", "known_errors": "Against PySCF's r²SCAN with all electrons in 11 small molecules, the gradients at In, Ga and Zn were on average 10 to 12% too small with the usual potentials, and 2 to 4% with semicore ones, which free the next s and p shells. With either they were about 4% too small at O, and 3% too large at H. In four cells of amorphous InGaZnO₄, semicore potentials raised In's by 10%, Ga's by 9% and Zn's by 4%. No value here is corrected for that. In five defects' cells with the usual potentials, a cutoff of 600 eV or four k-points moved an element's in r²SCAN by under 1% on average. No larger cell was tried, and no second code has repeated a film.", "lab_check": "Against seven measured couplings of Zn, Ga and O in crystalline oxides and hydroxides, r²SCAN's median miss was 20%, which misses our bar of 15%, LAK's 20% and HSE06's 18%. r²SCAN's were 20 to 26% too small at three Ga, 43% at the one Zn, and up to 17% too large at three O. With semicore potentials, which we tried afterwards, its median miss was 18%. We found none at In or H, or in a film.", "series": "Quadrupole couplings: added H atoms in amorphous In–Ga oxide (In:Ga = 1:2)", "cell": {"name": "cell 3, site 121", "atoms_with_no_defect": "In24 Ga48 O108", "side_Å": 12.97, "film's_density_g/cm³": 5.82}, "charge": "+1", "hydrogen_is": "a hydroxyl", "atoms_within_4_Å_of_the_defect_or_described_below,_by_their_numbers_in_this_cell,_xyz_in_Å": "H 180: 0.00 0.00 0.00; O 94: 0.49 -0.55 -0.65; O 171: -0.39 1.19 1.25; O 121: -0.96 1.42 -1.68; Ga 34: -0.81 -1.76 -1.57; In 18: 1.00 0.92 -2.19; Ga 48: -1.52 2.11 -0.07; In 2: 2.59 -0.48 0.51; O 167: -2.39 -1.15 -0.71; In 22: -1.06 -0.36 2.65; O 77: 1.55 -1.93 1.53; Ga 25: 0.98 2.37 1.75; O 155: -1.21 -2.25 1.77; O 123: 2.38 1.09 1.86; Ga 66: 0.28 -3.15 0.91; O 114: 1.72 2.64 -1.22; O 158: 3.08 0.49 -1.38; O 124: -3.18 1.31 0.31; O 76: -0.58 -3.40 -0.71; O 81: 0.72 -2.29 -2.69; O 112: -0.71 3.74 0.24; O 100: 3.34 -2.03 -0.68", "about_this_form": ["A wider search in r²SCAN has since found a lower form at this site and charge."], "nuclei": [{"nucleus": "²H of atom 180", "is": "a hydroxyl's H", "neighbours_(and_how_many_O_each_metal_has)": "nearest O at 0.986 and 1.77 Å; its O has Ga at 2.00 Å (5 O), In at 2.19 Å (5 O), In at 2.40 Å (6 O)", "C_Q_MHz": {"r²SCAN": 0.228, "LAK": 0.227, "HSE06": 0.229}, "η": {"r²SCAN": 0.01, "LAK": 0.01, "HSE06": 0.02}}, {"nucleus": "¹⁷O of atom 94", "is": "a hydroxyl's O", "neighbours_(and_how_many_O_each_metal_has)": "Ga at 2.00 Å (5 O), In at 2.19 Å (5 O), In at 2.40 Å (6 O); H at 0.986 Å", "from_the_defect_Å": 0.99, "in_the_perfect_film": "Ga at 1.86 Å (5 O), In at 2.09 Å (5 O), In at 2.10 Å (5 O)", "moved_from_there_Å": 0.15, "in_the_perfect_film_in_r²SCAN": {"C_Q_MHz": 6.11, "η": 0.66}, "C_Q_MHz": {"r²SCAN": -4.54, "LAK": -4.85, "HSE06": -4.53}, "η": {"r²SCAN": 0.84, "LAK": 0.78, "HSE06": 0.84}}, {"nucleus": "¹¹⁵In of atom 2", "is": "the most changed metal within 4 Å", "neighbours": "O at 2.06, 2.09, 2.09, 2.18, 2.40 and 2.53 Å; nearest metal Ga at 2.95 Å", "from_the_defect_Å": 2.69, "in_the_perfect_film": "O at 2.05, 2.10, 2.11, 2.12 and 2.19 Å; nearest metal Ga at 3.02 Å", "moved_from_there_Å": 0.43, "in_the_perfect_film_in_r²SCAN": {"C_Q_MHz": 171, "η": 0.31}, "C_Q_MHz": {"r²SCAN": 425, "LAK": 422, "HSE06": 445}, "η": {"r²SCAN": 0.27, "LAK": 0.26, "HSE06": 0.28}}], "other_atoms_within_4_Å": {"columns": "the atom (and its neighbours), its distance from the defect in Å, C_Q in MHz in the perfect film in r²SCAN, the same here in r²SCAN, LAK and HSE06, and η here in r²SCAN", "rows": ["O 171 (InGa2) 1.77 6.18 4.91 4.63 5.11 0.47", "O 121 (InGa2) 2.40 4.32 4.36 4.02 4.59 0.41", "Ga 34 (5 O) 2.49 10.6 -13.7 -13.9 -14.2 0.64", "In 18 (5 O) 2.58 -130 218 218 231 0.76", "Ga 48 (5 O, was 4 O) 2.60 20.2 17.7 18.0 18.2 0.80", "O 167 (InGa2, was InGa3) 2.74 3.17 4.79 4.57 4.96 0.48", "In 22 (5 O) 2.87 208 221 218 231 0.52", "O 77 (In2Ga) 2.91 4.50 4.48 4.18 4.69 0.49", "Ga 25 (4 O) 3.10 -22.2 -21.9 -22.1 -22.9 0.34", "O 155 (In3Ga) 3.11 1.21 1.41 1.34 1.43 0.64", "O 123 (InGa2) 3.21 6.03 6.17 5.78 6.42 0.10", "Ga 66 (5 O) 3.29 -14.7 -13.6 -13.7 -14.4 0.26", "O 114 (In2Ga) 3.38 4.34 4.38 4.04 4.64 0.22", "O 158 (In2Ga2) 3.41 1.78 1.17 1.07 1.28 0.68", "O 124 (Ga4) 3.45 -2.98 -3.21 -3.06 -3.34 0.63", "O 76 (InGa2) 3.52 3.01 3.14 3.01 3.21 0.64", "O 81 (In2Ga2) 3.61 2.83 3.72 3.48 3.87 0.42", "O 112 (InGa2) 3.81 5.44 4.89 4.58 5.10 0.15", "O 100 (In2Ga) 3.97 3.22 3.53 3.26 3.74 0.74"]}, "run_times": ["r²SCAN ground state, with core levels and field gradients, in VASP, 2 runs (180 to 181 atoms): 525 to 1,068 s each on 16 vCPUs (AMD EPYC, Intel Xeon).", "LAK ground state, with core levels and field gradients, in VASP (181 atoms): 642 s on 16 vCPUs (AMD EPYC).", "HSE06 ground state, with core levels and field gradients, in VASP (181 atoms): 2,976 s on 16 vCPUs (AMD EPYC)."]}